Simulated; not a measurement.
{"material": "amorphous Ge₁₉Se₅₅Te₂₆", "nominal_atomic_percent": {"Ge": 19.0, "Se": 55.0, "Te": 26.0}, "how_its_cells_were_made": "A learned potential (a NEP) cooled 6 melts of about 100 atoms (starting temperature 1200 K) at 0.7 K/ps, under 0.3 GPa, and another, PET-MAD, annealed them. VASP, in r²SCAN+rVV10 without spin, then relaxed each glass's atoms and volume at 0 K. The melts were cooled under a load, which was chosen to bring six trial glasses near their measured densities. So fast a quench leaves more disorder than a real glass has, and the composition may really crystallise or unmix.", "cell": "Number 5 of 6. One cell's values scatter about the glass's.", "atoms_in_the_cell": {"Ge": 19, "Se": 55, "Te": 26}, "structure": {"method": "A learned potential's quench, last relaxed in r²SCAN+rVV10 by our DFT code.", "cubic_cell_side_angstrom": 14.69, "positions_angstrom": {"Ge": [[0.22, 2.83, 0.85], [4.27, 0.25, 10.98], [12.06, 10.83, 6.28], [7.1, 9.39, 12.71], [14.26, 8.76, 7.97], [12.38, 3.22, 12.4], [11.29, 11.88, 3.49], [6.28, 9.24, 5.91], [9.55, 4.6, 10.88], [0.2, 8.36, 14.55], [4.37, 9.61, 3.66], [12.83, 8.94, 11.52], [13.78, 11.68, 13.83], [2.71, 3.84, 2.45], [6.97, 2.37, 10.64], [3.41, 9.15, 12.36], [4.69, 11.07, 0.39], [5.27, 9.4, 9.38], [6.76, 5.61, 9.0]], "Se": [[0.18, 10.48, 0.85], [9.38, 12.64, 8.64], [13.43, 11.71, 4.53], [1.64, 8.18, 6.9], [6.5, 10.62, 3.97], [6.7, 4.44, 6.98], [0.41, 6.96, 1.76], [5.33, 7.82, 12.85], [0.32, 13.73, 13.74], [0.37, 3.96, 2.99], [2.75, 10.97, 4.75], [5.41, 10.81, 7.48], [10.58, 9.39, 11.05], [10.52, 2.75, 13.89], [10.85, 14.14, 2.92], [14.25, 10.85, 11.67], [2.51, 12.58, 3.04], [3.56, 5.83, 1.49], [5.82, 4.42, 10.83], [12.8, 7.75, 13.58], [11.48, 12.11, 14.41], [12.81, 7.13, 2.44], [3.35, 11.36, 13.17], [4.66, 7.71, 5.04], [4.96, 7.14, 8.83], [9.92, 11.13, 5.31], [2.52, 2.12, 0.8], [13.09, 1.34, 1.27], [8.8, 6.55, 9.77], [9.58, 7.64, 3.23], [5.77, 0.9, 9.24], [1.02, 14.33, 6.8], [14.05, 7.54, 9.99], [1.78, 4.82, 9.44], [12.34, 8.48, 6.61], [8.86, 4.3, 13.19], [5.63, 14.03, 12.7], [7.03, 10.43, 10.58], [4.24, 3.35, 4.17], [0.06, 11.08, 8.12], [5.38, 4.75, 0.42], [3.01, 9.66, 10.08], [1.82, 7.53, 13.02], [11.86, 5.02, 10.96], [8.19, 8.17, 6.81], [9.14, 2.59, 9.71], [7.27, 4.98, 1.76], [12.62, 1.35, 10.89], [2.92, 2.01, 11.85], [2.96, 13.28, 9.85], [11.99, 2.13, 7.66], [7.0, 10.91, 14.55], [10.72, 4.05, 6.93], [3.78, 9.15, 1.44], [12.52, 11.86, 8.38]], "Te": [[11.76, 5.2, 1.08], [6.89, 1.56, 13.14], [12.08, 4.98, 5.02], [1.11, 6.05, 5.66], [10.58, 3.65, 3.09], [2.71, 4.37, 7.19], [8.57, 13.53, 1.86], [8.97, 13.62, 10.99], [12.46, 0.85, 5.56], [0.61, 14.07, 10.44], [9.41, 8.34, 13.28], [9.23, 0.02, 7.17], [0.42, 1.47, 5.09], [1.48, 2.11, 9.76], [4.72, 13.19, 1.88], [10.74, 10.37, 1.43], [3.62, 14.53, 6.62], [14.68, 4.08, 13.29], [3.64, 0.8, 4.06], [6.88, 14.31, 5.64], [11.53, 13.94, 11.84], [7.7, 1.41, 1.94], [8.22, 6.16, 5.28], [7.78, 7.56, 1.48], [14.63, 14.05, 1.6], [7.71, 2.05, 4.69]]}}, "density": {"method": "The volume that VASP's r²SCAN+rVV10 gave after the learned potential's quench.", "known_error": "It was about 4% under the measured density in 32 chalcogenide glasses and films.", "g_per_cm3": 4.74}, "thermal_conductivity": {"method": "Calculated by the harmonic theory of Allen and Feldman, in r²SCAN+rVV10 without spin, by our plane-wave PAW DFT code. That relaxed the cell's atoms again at its volume, to 0.003 eV/Å, and found its force constants by perturbation theory, at 300 eV and Γ. They were interpolated to 4×4×4 wavevectors. The long-ranged forces of the Born charges are left out in this cell, where the filled and empty levels at that k-point, which may be a defect's, lie within 0.5 eV, and the levels there are smeared by 0.05 eV. A mode's diffusivity sums its couplings to the others by the heat flux, and we gave that sum's delta function a Gaussian's standard deviation of 0.33 meV, which is four spacings of the lower half of the modes. The modes have Bose–Einstein statistics, and the structure is frozen at every temperature. Anharmonicity, the long free paths of sound waves, any electrons' heat and a film's interfaces are left out.", "known_error": "It usually reads low, and it failed its check on changes. For about 35 chalcogenide glasses and films at room temperature, it gave a median of about 0.75 of the measured value, and 0.6 to 1.15 for eight in ten. Most bulk selenides read about 0.7, as did Ge₂Sb₂Te₅, the best-measured film, while one laboratory's films and two Te-rich glasses mostly read high. It followed the changes among bulk Ge–Ga–Se glasses, but among like tellurides it did worse than assuming none. Other temperatures are unchecked, and many such glasses soften or crystallise below 600 K.", "cautions": ["Some of these results are doubtful; see the notes after them."], "at_300_k_w_per_m_k": 0.133, "along_x_y_and_z_at_300_k_w_per_m_k": [0.13, 0.109, 0.16], "by_temperature_w_per_m_k": {"100 K": 0.124, "150 K": 0.129, "200 K": 0.131, "250 K": 0.132, "300 K": 0.133, "400 K": 0.133, "500 K": 0.134, "600 K": 0.134}, "notes_on_the_results": {"cautions": ["In this cell, some interpolated modes away from Γ are imaginary, and are left out."]}}, "run_times": ["r²SCAN+rVV10 relaxation, perturbation theory and Allen–Feldman sums in our DFT code (100 atoms): 1,217 s on 16 vCPUs (AMD EPYC)."]}